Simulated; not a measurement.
{"formula": "Ca3CoRhO6", "space_group": "R-3c", "property": "magnetic ground state among collinear orders", "method": {"name": "r²SCAN", "program": "dft", "known_error": "On insulators without a U in our tests, it told rightly whether a magnet has a net moment or is an antiferromagnet in 124 of 135, missed measured ordered moments by 0.4 μB on average, and gave an order to 9 of 22 that really have none. Its competing phases and elements may have used any of our builds. Put on one zero, their energies agreed within 0.13 meV per atom in nine of ten, but about one magnetic run in fifty ended in another state."}, "notes": ["The moments are spins alone, and a site's is that within a sphere whose radius is about 0.4 of its atom's shortest bond. That holds only a third to three quarters of a 4d or 5d ion's spin."], "caution": "Some of these results are doubtful; see the notes after them.", "structure": {"cell": {"a": 9.174, "c": 10.652}, "sites": [["Ca", "18e", 0.367, 0, 0.25], ["Co", "6a", 0, 0, 0.25], ["Rh", "6b", 0, 0, 0], ["O", "36f", 0.0244, 0.1815, 0.3837]], "relaxed_in": "r²SCAN", "starting_structure": "a calculated one from the Materials Project"}, "values": {"magnetic_order": "ferromagnetic", "kind_of_order_is_decided_in_this_method": false, "net_moment_μB_per_formula_unit": 4.0, "magnetisation_T": 0.36, "site_moments_μB": {"Co": 2.72, "Rh": 0.36, "O": 0.12}, "list_of_orders_from_another_structure_or_filling": [{"order": "spins opposed in none of the Co–Co pairs at 5.33 Å and half at 5.49 Å", "energy_meV_per_magnetic_atom": -1.5}, {"order": "spins opposed in none of the Co–Co pairs at 5.33 Å and all at 5.49 Å", "energy_meV_per_magnetic_atom": -1.1}, {"order": "parallel spins", "energy_meV_per_magnetic_atom": 0}, {"order": "spins opposed in all of the Co–Co pairs at 5.33 Å and none at 5.49 Å (no moment on Rh)", "energy_meV_per_magnetic_atom": 80}]}, "measured": ["Measured: ordered moment 3.7 μB (for Co, along c, ordered trigonal prismatic Co site, neutron diffraction).", "Measured: saturation moment per atom 0.3636 μB (in a saturating field, field-induced saturation magnetisation)."], "ground_state": {"method": "r²SCAN", "program": "dft", "energy_above_hull_meV_per_atom": 53}, "notes_on_the_results": {"notes": ["By their coarse meshes of k-points, the list's energies can be several meV off.", "The runs in the list of orders had another structure, spin state or filling of the orbitals than the ground state, so their energies don't measure the coupling of its spins.", "In r²SCAN+U the crystal comes out antiferromagnetic instead.", "The magnetic order is undecided, since the lowest states are too close to rank with confidence. One of them has opposed spins and no net moment, and the values are for another.", "No state is clearly lower than this one, of those found from 22 collinear starts. The list's distances and energies, per Co, are from rougher runs with fewer k-points, on one structure close to the final one. With the two compared states relaxed and with the full k-points, the best other state lies 1.5 meV per Co lower. That is so slight that parallel spins are shown by convention. The list leaves out further states, from +83 up.", "Parallel spins gain 309 meV per Co on leaving the crystal's symmetry, under which the electrons share a degenerate level's orbitals equally. That comes from filling some of those orbitals rather than others, together with the distortion, and mostly from the filling if the atoms hardly move.", "A distortion to a lower symmetry strains the crystal by up to 0.5% and shifts atoms by up to 0.06 Å, which is averaged out in the structure that is given. Before that averaging, Co has 6 O (2 at 2.04, 2 at 2.15 and 2 at 2.16 Å).", "Without a U, the gap in r²SCAN of a compound with moments on an open d shell can be several times too narrow.", "The ground state leaves out spin–orbit coupling, which is strong on Rh, and can change or remove the moments, and with them the order and any gap."]}}